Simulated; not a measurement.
{"formula": "UAs2", "space_group": "P4/nmm", "property": "relaxed structure and ground state", "method": {"name": "revPBE+D3", "program": "dft", "in_general": "The crystal is relaxed with density functional theory in a plane-wave PAW code, using revPBE+D3, with spin. That is revPBE, a GGA functional, with the D3(BJ) correction for dispersion forces. DFT starts from a learned potential's guess (PET-MAD or PET-OMat) where that lies near the starting structure, and from the starting structure too where the guess goes far. A few collinear magnetic orders are tried wherever a moment survives, and the relaxation keeps the starting symmetry unless such an order lowers it. All this is at 0 K, for perfectly ordered crystals, without zero-point energy, spin–orbit coupling or a Hubbard U.", "caveats": ["The moments on uranium are the spins alone, without the orbital moment, which opposes the spin and is usually as large or larger. The real moments on uranium, and their order, may be quite different, and in many such metals they vanish.", "Spin–orbit coupling, which is left out, splits the 5f bands of uranium, and DFT can miss strong correlation in them, so the real states at the Fermi level may be quite different."]}, "notes": ["The moments on uranium are the spins alone, without the orbital moment, which opposes the spin and is usually as large or larger. The real moments on uranium, and their order, may be quite different, and in many such metals they vanish.", "Uranium has no stable isotope, so this crystal is radioactive."], "values": {"volume_Å3_per_atom": 19.9, "density_g_per_cm3": 10.79, "formation_energy_eV_per_atom": -0.657, "band_gap_eV": 0.0, "magnetic_order": "antiferromagnetic", "net_spin_moment_μB_per_formula_unit": 0.0, "largest_atomic_spin_moment_μB": 1.32}, "structure": {"origin_choice": 2, "cell": {"a": 3.896, "c": 7.868}, "sites": [["U", "2c", 0.25, 0.25, 0.2845], ["As", "2a", 0.75, 0.25, 0], ["As", "2c", 0.25, 0.25, 0.6449]], "relaxed_in": "revPBE+D3", "starting_structure": "a measured one from the Crystallography Open Database", "before_relaxation": {"space_group": "P4/nmm", "origin_choice": 2, "cell": {"a": 3.954, "c": 8.116}, "sites": [["U", "2c", 0.25, 0.25, 0.2827], ["As", "2a", 0.75, 0.25, 0], ["As", "2c", 0.25, 0.25, 0.641]]}}, "measured": ["Measured at an unlisted temperature: a = 3.954 Å and c = 8.116 Å (Journal de Physique (Paris) 26, 561, 1965; COD 1541347). The relaxed volume is 5.9% smaller. In the measured cell, the relaxed fractional coordinates put every atom within 0.04 Å of its measured place."], "notes_on_the_results": {"notes": ["Relaxed UAs₂: space group P4/nmm, 6 atoms in the primitive cell, 19.90 Å³ per atom, 10.79 g/cm³", "Neighbours: U has 9 As (4 at 2.81, 1 at 2.84 and 4 at 2.97 Å). As1 has 4 As at 2.75 Å and 4 U at 2.97 Å. As2 has 5 U (4 at 2.81 and 1 at 2.84 Å). The shortest U–U distance is 3.90 Å.", "Formation energy: −0.657 eV per atom, from α-U (space group Cmcm) and grey As (space group R-3m).", "Magnetism: undecided, since the lowest states are too close to rank with confidence. One has a net moment of 1.4 μB per formula unit, and the results here are for another, which is antiferromagnetic, with no net moment. Spins are parallel out to 4.37 Å, and opposed in all of the U–U pairs at 5.26 Å and in none at 5.51 Å. The spins form (001) layers 3.4 to 4.5 Å apart, two up and two down. The moments within atomic spheres, whose radii are about 0.4 of each atom's shortest bond and so grow with it, are U ±1.32, As2 ±0.07 μB.", "This is the lowest state found from seven collinear starts. On the structure relaxed from parallel spins, rougher runs with fewer k-points give the states these energies in meV per U, by the share of U–U pairs that are opposed: this order (none at 3.89 Å, none at 4.37 Å and all at 5.27 Å), −4.6; parallel, 0; none at 3.89 Å, all at 4.37 Å and all at 5.27 Å, +10.1; none at 3.89 Å, all at 4.37 Å and none at 5.27 Å, +16.4; all at 3.89 Å, half at 4.37 Å and half at 5.27 Å, +44. With each relaxed and with the full k-points, this state lies 1.8 meV per U below parallel spins. The list leaves out further states, from +52 up.", "Band gap (revPBE+D3): none, so it is a metal. The density of states at the Fermi level, averaged over about 0.1 eV, is 1.54 per eV per atom. Spin–orbit coupling, which is left out, splits the 5f bands of uranium, and DFT can miss strong correlation in them, so the real states at the Fermi level may be quite different."]}, "run_times": {"this_calculation": ["revPBE+D3 single point, 13 runs: from 3 s (6 atoms, 294 k-points, light settings) to 46 s (6 atoms, 810 k-points, spin-polarised) on 4 vCPUs (AMD EPYC), summing to 4.5 min.", "revPBE+D3 single point, 2 runs (12 atoms, spin-polarised): 24 s (192 k-points, light settings) and 63 s (400 k-points) on 16 vCPUs (Intel Xeon).", "revPBE+D3 relaxation (6 atoms, 294 k-points, spin-polarised, 6 steps): 52 s on 4 vCPUs (AMD EPYC).", "revPBE+D3 relaxation, 3 runs (spin-polarised): from 43 s (12 atoms, 392 k-points, 5 steps) to 2.8 min (12 atoms, 160 k-points, 6 steps) on 16 vCPUs, summing to 4.5 min.", "revPBE+D3 single point with band energies (12 atoms, 392 k-points, bands at 111 k-points, spin-polarised): 69 s on 16 vCPUs (Intel Xeon).", "s-dftd3, D3 dispersion energies at several volumes (6 atoms): 1 s on 4 vCPUs (AMD EPYC).", "Together these used 2.2 vCPU-hours."]}}